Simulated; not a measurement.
{"formula": "InCrTe2", "space_group": "R3m", "property": "altermagnetism and spin splitting", "method": {"name": "r²SCAN+rVV10", "program": "dft", "known_error": "Its classing of a given order agreed with a second analysis for all 137 antiferromagnets in our tests, so it is as sure as the calculated order and structure."}, "notes": ["The values leave out spin–orbit coupling.", "The remaining notes are on the crystal's structure and ground state.", "r²SCAN+rVV10 can give a metal moments that are too large, or that the real one lacks, and can choose the wrong order.", "r²SCAN puts the magnetic metals Cr, Fe and Co too low in energy beside many of their compounds, so this crystal's energy above the hull may be too high."], "structure": {"cell": {"a": 4.059, "c": 22.844}, "sites": [["In", "3a", 0, 0, 0], ["Cr", "3a", 0, 0, 0.1657], ["Te", "3a", 0, 0, 0.5628], ["Te", "3a", 0, 0, 0.7658]], "relaxed_in": "r²SCAN+rVV10", "starting_structure": "a calculated one from the Alexandria database"}, "values": {"is_altermagnet": false, "largest_spin_moment_within_a_sphere_μB": 3.36}, "ground_state": {"method": "r²SCAN+rVV10", "program": "dft", "energy_above_hull_meV_per_atom": 62, "magnetic_order": "antiferromagnetic"}, "notes_on_the_results": {"notes": ["In the calculated order, spins are parallel out to 7.03 Å, and opposed in all of the Cr–Cr pairs at 7.97 Å and in none at 8.12 Å. The real crystal's pattern can be another.", "It isn't an altermagnet, since a translation takes one spin's atoms to the other's, which makes the two spins' bands the same at every k-point. None of the orders that were searched is one."]}}